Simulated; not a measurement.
{"step": "MoOCl3* + Al* → MoOCl2* + AlCl*", "covered_by": "Al*, 16 in the cell, or 14.3 a nm²", "face": "Mo(110)", "about": "Part of a network of reactions for the thermal atomic layer deposition of Mo on itself. The slab was cut from the crystal at rev-vdW-DF2's lattice (a = 3.149 Å), and is 6.7 Å thick, with its lowest 50% of atoms held. In rev-vdW-DF2's tests of this slab with Cl, CO and an adatom, a finer k-mesh than the energies' moved an energy of adsorption by up to 0.03 eV (1.5%), a wider cell (where the site was the same) by 0.02 eV (0.8%), and more held layers by 0.02 eV (0.9%), where the percentages are of those energies' mean size. ", "method": "Plane-wave PAW DFT in our DFT code. rev-vdW-DF2 made the structures and vibrations, from starts that learned potentials proposed, and r²SCAN+rVV10, optB88-vdW and RPBE are single points on those structures. optB88-vdW is close kin to rev-vdW-DF2, so their agreement shows little. RPBE has no dispersion, so it binds large fragments too weakly, to the slab and to each other. A star marks what is adsorbed. Energies are electronic, with no zero-point energy unless they say so. PET-MAD ran with D3 dispersion. The slab is Mo64, with its lowest 32 atoms held, in a cell of 1.12 nm² by 25 Å, with a dipole correction. Its k-mesh is 2×2 shifted for structures and 3×3 for energies, which are extrapolated from a Gaussian smearing of 0.2 eV. Each energy had a search for lower electronic states. rev-vdW-DF2's also tested for a magnet, and the other methods have spin only where it found one. In a bond or a structure the slab's atoms are marked (s) and the layer's (l), and z is from the slab's highest atom under the layer alone. Atoms count as bonded within 1.22 times the sum of their covalent radii plus 0.1 Å, and hollows of different stacking aren't told apart. Wavenumbers are with the slab held still, so by the reduced mass the stretch of a bond to one of its atoms is too low, by up to about half where that atom is much the lighter. The layer is held still too, so the stretch of a heavy atom's bond to one of its light atoms can be several times too low. The layer serves as the surface. Its atoms stay near their places in the lowest arrangement found in which all touch the slab, and none of the slab's moves by over about 1.8 Å. Each energy is taken against that layer alone. Whatever the equation names is added to the whole layer. Whether such a layer would form, or last at a process's temperature, isn't tested here. Each reactant and product is at its lowest found, in a cell of its own with the whole layer.", "the_layer_alone_in_rev-vdW-DF2": {"copies_by_their_bonds": {"Al to 3 Mo": 16}, "contacts_of_bonding_length_between_copies": {"Al–Al": 48}}, "search": "The learned potential PET-MAD began 18 scans and 40 guesses with the bonds half made, and refined the lowest. DFT tried 3 of its lowest paths, and a lower one may exist. Moves between sites are taken to be faster than the step.", "known_errors": ["Against 15 barriers of small molecules on Ru, Rh, Ir and NiAl, derived from measurements (three are those of functionals that match molecular beams, one of them RPBE), the mean absolute error was 0.41 eV (46% of the mean size) in rev-vdW-DF2, 0.50 (55%) in r²SCAN+rVV10, 0.35 (39%) in optB88-vdW and 0.16 (18%) in RPBE. On average rev-vdW-DF2 put the 7 from the gas 0.56 eV (77%) too low, the 5 splittings on the surface 0.29 eV (31%) too low and the 3 recombinations 0.28 eV (22%) too high. In rev-vdW-DF2, 29 differences between them of over 0.2 eV (0.87 on average) were 58% off, and 86% had the right sign. So rev-vdW-DF2 missed our pass mark (0.2 eV and 25%, with differences under 50% off and 85% right in sign). RPBE met it. Trends between faces are barely tested. No measured case had a halogen, a precursor or a large ligand, or was on Mo or a silicide.", "In all 26 whole reactions that were checked against tabulated enthalpies (of metal halides, carbonyls and RuO₄), all four methods put the way from the gaseous precursor to the film too far uphill, by a mean 1.6 to 1.9 eV a molecule (47% to 57% of the mean size). Their spread doesn't show this error, and how it's shared among the steps is unknown.", "That check is of clean faces. Among spectators only two values were checked, water's binding among O on Ru and CO's barrier to burning among O on Rh (with 0.44 of a layer, against the measured 0.5), and the mean absolute error was 0.18 eV (20% of the mean size) in rev-vdW-DF2, 0.33 (37%) in r²SCAN+rVV10, 0.18 (21%) in optB88-vdW and 0.27 (30%) in RPBE. These are too few for a pass.", "A lower arrangement may exist. A fragment that is no step's reactant has seldom had such a start.", "Of 161 random states and tops on covered faces, a search twice as long from another seed found one lower by over 0.1 eV for 29 (18%), by 1.12 eV at most, and only a higher one for 25. It found one for 1 of the 2 that had none.", "In 14 random cases with no spin in the narrower cells, VASP's r²SCAN+rVV10 gave the saddles' heights over their two ends within 0.008 eV of this program's on average (1.0% of their mean size), and 0.04 eV at worst."], "outcome": "The top is a saddle that was converged on DFT's forces, with a negative curvature along its mode. DFT relaxations from its two sides gave the structures before and after it. Those could stop at 0.05 eV/Å, so either may be a shelf and no true minimum.", "top_above_the_reactants_eV": {"covered": {"rev-vdW-DF2": 0.73, "r²SCAN+rVV10": 0.82, "optB88-vdW": 0.64, "RPBE": 0.82, "range": "0.18 eV, 24% of their mean size (0.18 eV without RPBE)"}, "clean": {"rev-vdW-DF2": 0.48, "r²SCAN+rVV10": 0.64, "optB88-vdW": 0.47, "RPBE": 0.48}}, "rise_of_the_top_from_the_clean_face_eV": {"rev-vdW-DF2": 2.66, "r²SCAN+rVV10": 2.55, "optB88-vdW": 2.48, "RPBE": 1.95, "range": "0.71 eV, 29% of their mean size (0.18 eV without RPBE)", "signs": "agree"}, "rates": {"about": "By transition-state theory, at kT/h over the highest in free energy of the top and the two sides, with no tunnelling, diffusion or count of equivalent paths. Where two fragments meet, a constant is per site, and is to be multiplied by both coverages. The adsorbate's atoms vibrate harmonically on a rigid slab, with imaginary modes and those under 50 cm⁻¹ raised to that, which understates the entropy of what is loosely bound. They leave out the layer's own vibrations and the entropy of its arrangements. The products apart have no energy here, so no rise to them is counted.", "°C": [200, 300, 400], "forward": {"rev-vdW-DF2_zero_point_change_to_the_top_eV": -0.04, "rev-vdW-DF2_prefactor_over_the_top_at_300_°C_per_s": "1.7e+13", "log10_rate_constant_per_s": {"rev-vdW-DF2": [5.8, 7.1, 8.1], "r²SCAN+rVV10": [4.9, 6.4, 7.4], "optB88-vdW": [6.7, 7.9, 8.7], "RPBE": [4.8, 6.3, 7.4], "range": [1.9, 1.6, 1.3], "range_without_RPBE": [1.8, 1.5, 1.3]}}}, "in_rev-vdW-DF2": {"apart": {"MoOCl3*": "Mo to 4 Al; Cl to 1 Al (×2); O to 1 Al", "Al*": "Al to 4 Al"}, "along_the_path": {"before": {"eV_against_the_top_on_the_structures_mesh": -0.6, "parting_Mo1–Cl4_Å": 2.45, "forming_Cl4–Al6_Å": 3.98, "bonded": "Mo to 3 Al; Cl to 1 Al (×2); O to 2 Al; Al to 4 Al"}, "top": {"eV_against_the_top_on_the_structures_mesh": 0.0, "parting_Mo1–Cl4_Å": 3.4, "forming_Cl4–Al6_Å": 2.94, "bonded": "Mo to 3 Al; Cl to 1 Al (×2); O to 2 Al; Al to 4 Al"}, "after": {"eV_against_the_top_on_the_structures_mesh": -0.08, "parting_Mo1–Cl4_Å": 4.03, "forming_Cl4–Al6_Å": 2.36, "bonded": "Mo to 3 Al; Cl to 1 Al (×2); O to 2 Al; Al to 4 Al"}}, "at_the_top": {"bonds_to_the_slab_Å": {"Mo1–Al(l)": [2.57, 2.65, 2.82], "Cl2–Al(l)": [2.38], "Cl4–Al(l)": [2.3], "O5–Al(l)": [1.83, 1.92], "Al6–Al(l)": [2.63, 2.64, 2.68, 3.07]}, "own_bonds_Å": {"Mo1–Cl2": 2.47, "Mo1–Cl3": 2.27, "Mo1–O5": 2.06}, "bader_charge_e": -3.08, "bader_charges_e": {"Mo1": 0.27, "Cl2": -0.73, "Cl3": -0.53, "Cl4": -0.81, "O5": -1.54, "Al6": 0.27}, "work_function_eV": {"the_layer_alone": 4.59, "with_it": 4.78}, "moment_of_the_cell_μB": 1.2, "wavenumbers_cm-1": "72i 37 49 65 81 91 113 118 161 181 187 189 224 227 298 376 433 479", "structure_Å": "Mo1 0.00 0.00 4.18; Cl2 1.83 -1.65 4.39; Cl3 0.10 1.60 5.79; Cl4 -3.34 0.61 4.42; O5 -1.17 -1.55 3.50; Al6 -5.76 2.25 4.12; Al(l) 1.58 0.84 2.23; Al(l) -1.08 0.95 2.05; Al(l) -0.10 -1.84 2.05; Al(l) 2.74 -1.79 2.20; Al(l) -3.87 0.78 2.19; Al(l) -2.67 -1.79 2.33; Al(l) -6.59 0.61 2.24; Al(l) -7.29 3.39 2.23; Al(l) -4.39 3.52 2.26"}}, "notes": ["The equation's Al* is a further atom on the whole layer, which is often bound more weakly than the layer's own, and its coverage isn't the layer's. Handing the same piece to the layer's own atoms is another step, the plain splitting.", "On the clean face, the saddle's mode hardly changes the reacting Mo–Cl or Cl–Al distance, so it's mainly another motion, such as a turn, a slide or an approach to the slab."], "doubts": ["Some of these results are doubtful; see the notes after them."], "notes_on_the_results": {"doubts": ["On PET-MAD 49 of 112 starts of MoOCl3* broke up, so it may split as it lands. Its state is only the lowest that stayed whole.", "In rev-vdW-DF2 1 of 5 starts of MoOCl3* on the clean face didn't stay as they were. The lowest of those became MoOCl2* + Cl*, 0.23 eV below the given state, which may be short-lived.", "On PET-MAD 60 of 64 starts of MoOCl3* on the clean face broke up, so it may split as it lands. Its state is only the lowest that stayed whole."]}, "run_times": ["a search for a fragment's layers with the learned potential PET-MAD (82 atoms): 610 s on 16 vCPUs (AMD EPYC).", "anneals by molecular dynamics, and relaxations with a learned potential, and not DFT (80 atoms): 119 s on one shared H100.", "relaxations with a learned potential, and not DFT (80 atoms): 1 s on one shared H100.", "rev-vdW-DF2 relaxation of a slab in our DFT code, 3 runs (80 atoms): 33 to 158 s each on 16 vCPUs (AMD EPYC, Intel Xeon).", "rev-vdW-DF2 single point on a slab in our DFT code, with a search for lower electronic states, 4 runs (80 to 86 atoms): 21 to 323 s each on 16 vCPUs (AMD EPYC).", "a search for a fragment's poses with the learned potential PET-MAD (85 atoms): 940 s on 16 vCPUs (AMD EPYC).", "a search for a step's saddles with the learned potential PET-MAD (86 atoms): 1,945 s on 16 vCPUs (Intel Xeon).", "rev-vdW-DF2 search for a saddle and its ends in our DFT code, with the learned potential PET-MAD choosing the steps (86 atoms): 1,553 s on 16 vCPUs (AMD EPYC).", "r²SCAN+rVV10 single point on a slab in our DFT code, with a search for lower electronic states, 2 runs (80 to 86 atoms): 193 to 506 s each on 16 vCPUs (AMD EPYC).", "optB88-vdW single point on a slab in our DFT code, with a search for lower electronic states, 2 runs (80 to 86 atoms): 53 to 526 s each on 16 vCPUs (AMD EPYC).", "RPBE single point on a slab in our DFT code, with a search for lower electronic states, 2 runs (80 to 86 atoms): 50 to 245 s each on 16 vCPUs (AMD EPYC).", "rev-vdW-DF2 force constants of an adsorbate by finite differences in our DFT code (86 atoms): 839 s on 16 vCPUs (AMD EPYC)."]}